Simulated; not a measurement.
{"formula": "BaS3", "space_group": "P-42_1m", "property": "point defect", "of": {"defect": "Se on S's site", "site": ["S", "2c", 0, 0.5, 0.2069]}, "method": {"name": "HSE06 supercell at one k-point, with the atoms held where r²SCAN+rVV10 left them after a search in PBEsol, and corrected for its size", "program": "VASP 6.6.1, with our DFT code for the band gap and the permittivities, and pydefect 0.10.1 for the correction", "known_error": "This sort of defect wasn't checked systematically, but donors' levels deeper than 0.1 eV were 0.3 eV from measured ones on average, and anion vacancies' 0.5 eV; it binds localised holes less deeply than our study in r²SCAN, by up to 2 eV in the widest gaps."}, "notes": ["Charges from +2 to −2 were calculated, in a supercell of 48 atoms whose images lie 9.7 Å apart. There, at one mean-value k-point, away from Γ, VASP relaxed 16 defect structures with PBEsol, and then, with r²SCAN+rVV10, the best at each charge that the defect held. A relaxation stops, often at its first step in the second functional, once it is predicted to gain under 4 meV more in the first or 8 meV in the second, and that gain is counted. One that runs out of steps may have up to 50 meV left. The size correction (after Kumagai and Oba) uses a static permittivity of 10.1 to 11.8 by axis. Of two sites it is on the one that is lowest at a charge of 0, by 0.12 eV in PBEsol. Its other charges were started only there, and on another site its levels may differ.", "An electron that might trap itself beside it wasn't sought. Only the nearest neighbours are listed, so longer bonds may be left out.", "The remaining notes are on the crystal's structure and ground state.", "The gap in r²SCAN+rVV10 is typically 20 to 30% too narrow, by our tests."], "caution": "Some of these results are doubtful; see the notes after them.", "values": {"host_band_gap_eV": 2.47, "stable_charges": null, "transition_levels": [{"charges": "0/-2", "above_valence_band_eV": null, "below_conduction_band_eV": null}]}, "structure": {"cell": {"a": 6.874, "c": 4.16}, "sites": [["Ba", "2a", 0, 0, 0], ["S", "2c", 0, 0.5, 0.2069], ["S", "4e", 0.1797, 0.6797, 0.4775]], "relaxed_in": "r²SCAN+rVV10", "starting_structure": "a calculated one from the Materials Project"}, "ground_state": {"method": "r²SCAN+rVV10", "program": "our DFT code", "energy_above_hull_meV_per_atom": 0, "magnetic_order": "none"}, "notes_on_the_results": {"notes": ["VASP then ran HSE06 on four of the defect's structures and on the perfect cell, with the atoms held. Those are the states that were stable in r²SCAN or might become so, and the hybrid hasn't tested any other charge. The valence-band top is the perfect cell's highest level, moved by r²SCAN's step from its k-point to the true top, and the gap of 2.5 eV is HSE06's by our DFT code.", "The study in r²SCAN has these doubts. At a charge of −2, but for the move of the conduction-band bottom to HSE06's, electrons are bound hardly more deeply than in the perfect crystal, if at all, and may lie on the host. So that charge isn't counted. Whether a charge more negative than 0 is stable isn't known, since that turns on an energy that this method can't give. The hybrid ran only on its structures, so a level beside a charge of −2 isn't settled here either.", "As the Fermi level rises through the gap, the defect's charge seems to go from 0 to −2. (0/−2) isn't settled, and came out 2.39 eV above the valence-band top and 0.08 eV below the conduction-band bottom. It takes more than one electron at once (negative U), and there the charge −1 lies 0.21 eV higher. No positive state was found to be stable in the gap (though the crossing (+1/0) lies only 0.05 eV inside the valence band).", "Counting from the valence-band top, the study from r²SCAN+rVV10's energies, in the same gap, has (+1/0) at 0.11 eV; (0/−2) at 2.35 eV. That study's energy at a charge of +1 isn't plain r²SCAN's, whose self-interaction tends to spread a carrier. The trapped hole's energy is taken from its orbital, as calculated in the same structure without that carrier. Not all of that study's levels are settled.", "At a charge of 0, it has 2 S at 2.22 Å, where S had 2 S at 2.08 Å. At a charge of −2, it has 1 S at 2.24 Å, where S had 2 S at 2.08 Å (of which 1 S is now 3.14 Å away), and lies 0.7 Å off the site.", "That near the conduction-band bottom, and at so high a charge, (0/−2) may not lie in the gap at all, given the error of the correction for the cell's size.", "HSE06 often makes so wide a gap too narrow, by a few tenths of an eV or, in the widest, by over 2 eV, so levels may lie further from one edge or both than is given, and one just inside the true gap may be missed.", "The remaining notes are on the crystal's structure and ground state.", "Learned potentials relaxed some other structures of this formula and put them higher, and DFT didn't calculate them, so one may still be lower."]}, "run_times": {"this_property": ["Our DFT code, r²SCAN single point, 2 runs (8 atoms): 5 s (48 k-points) and 9 s (192 k-points) on 4 vCPUs (AMD EPYC).", "Our DFT code, r²SCAN single point with band energies, 4 runs (8 atoms): from 6 s (48 k-points, bands at 5 k-points) to 11 s (48 k-points, bands at 54 k-points) on 4 vCPUs (AMD EPYC), summing to 32 s.", "Our DFT code, HSE06 single point with band energies (8 atoms, 54 k-points, bands at 1 k-point): 25 s on 16 vCPUs (AMD EPYC).", "Our DFT code, r²SCAN DFPT Γ-point phonons, permittivity and Born charges with their ground state (8 atoms, 72 k-points, further k-points of its own for the field's response): 16 s on 16 vCPUs (AMD EPYC).", "pydefect, finite-size charge corrections, 29 runs: 2 to 5 s each on 4 vCPUs, summing to 81 s.", "Its runs, timed or not, include those on the perfect crystal, and the semilocal search for the defect's structures."]}}